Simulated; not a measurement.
{"formula": "ScAlN2", "space_group": "Pmc2_1", "property": "point defect", "of": {"defect": "Sc on Al's site"}, "method": {"name": "r²SCAN supercell at one k-point, searched from several starting structures in PBEsol, corrected for its size, and set against HSE06's band edges", "program": "VASP 6.6.1, with our DFT code for the band edges and the permittivity, and pydefect 0.10.1 for the correction", "known_error": "This sort of defect wasn't checked systematically, but donors' levels deeper than 0.1 eV were 0.4 eV from measured ones on average, and anion vacancies' 0.6 eV; formation energies were 0.5 eV off for Schottky and Frenkel pairs, nearly all in halides, and a like calculation of neutral oxygen vacancies was 0.8 eV off."}, "notes": ["Charges from +4 to −4 were calculated, in a supercell of 64 atoms whose images lie 9.9 Å apart. There, at one mean-value k-point, away from Γ, VASP relaxed 28 defect structures with PBEsol, and then, with r²SCAN, the best at each charge that the defect held. A relaxation stops, often at its first step in the second functional, once it is predicted to gain under 4 meV more in the first or 8 meV in the second, and that gain is counted. One that runs out of steps may have up to 50 meV left. The size correction (after Kumagai and Oba) uses a static permittivity of 9.8 to 15.4 by axis.", "An electron that might trap itself beside it wasn't sought. Only the nearest neighbours are listed, so longer bonds may be left out.", "The remaining notes are on the crystal's structure and ground state.", "The gap in r²SCAN is typically 20 to 30% too narrow, by our tests."], "caution": "Some of these results are doubtful; see the notes after them.", "structure": {"cell": {"a": 3.323, "b": 5.904, "c": 4.952}, "sites": [["Sc", "2a", 0, 0.1755, 0], ["Al", "2b", 0.5, 0.3403, 0.4814], ["N", "2a", 0, 0.1831, 0.5643], ["N", "2b", 0.5, 0.3594, 0.1015]], "relaxed_in": "r²SCAN", "starting_structure": "an ordered model of a disordered alloy, made by putting other elements into a structure from the Materials Project or the Crystallography Open Database and relaxing it with the learned potential PET-OMat"}, "values": {"stable_charges": null, "transition_levels": null, "formation_energy_with_fermi_level_at_valence_band_top_eV": null, "formation_energy_with_fermi_level_in_mid_gap_eV": null}, "ground_state": {"method": "r²SCAN", "program": "our DFT code", "energy_above_hull_meV_per_atom": 197, "magnetic_order": "none"}, "notes_on_the_results": {"notes": ["The band edges are HSE06's, by our DFT code, 4.2 eV apart. Aligned by the mean electrostatic potential, HSE06's valence-band top lies 0.62 eV below r²SCAN's, and its conduction-band bottom 0.20 eV above r²SCAN's, whose gap is 3.41 eV with the supercell's settings. Unless it is said below, a deep level stays put while those edges move, so its depth changes by that edge's shift.", "The defect's levels aren't settled, since the search for a trapped hole found only one that has at most a quarter of its orbital on any one atom, and whose depth this method can't give.", "What follows is what came out all the same, and none of it is settled. As the Fermi level rises through the gap, the defect's charge goes from 0 to −1, then −2. (0/−1) lies 3.90 eV above the valence-band top and 0.33 eV below the conduction-band bottom. (−1/−2) lies 4.18 eV above the valence-band top and 0.05 eV below the conduction-band bottom.", "At a charge of 0, it has 4 N at 2.04 to 2.11 Å, where Al had 4 N at 1.87 to 1.95 Å. At a charge of −1, with one unpaired electron and 58% of the atoms' spin on three Sc, it has 4 N at 2.09 to 2.13 Å, where Al had 4 N at 1.87 to 1.95 Å. At a charge of −2, it has 4 N at 2.10 to 2.15 Å, where Al had 4 N at 1.87 to 1.95 Å, and lies 0.3 Å off the site.", "At a charge of +2 it can rearrange, but the best such structure that was found misses being stable by 0.47 eV where it comes nearest: it has 5 N at 2.02 to 2.35 Å, where Al had 4 N at 1.87 to 1.95 Å, and lies 0.6 Å off the site, and one N atom has moved 1.2 Å off its site.", "Formation energy, not settled: 0.41 eV with the Fermi level in mid-gap (0.41 eV at the valence-band top and 0.03 eV at the conduction-band bottom), under the conditions of growth that favour the defect most, with chemical potentials, counted from the elements at 0 K, of −1.30 eV for Sc and −0.21 eV for Al, in equilibrium with solid ScN from the Materials Project. These energies put the crystal 197 meV per atom above its competing phases of other formulas, so it is taken as level with them, which narrows the chemical potentials' range or fixes them.", "At a charge of −1 the defect can capture a hole from the valence-band top, which frees 3.90 eV. Its luminescence isn't settled, since its levels aren't, so these numbers are only for information. The atoms then move, by 1.5 amu^½ Å in mass-weighted distance, and give 0.66 eV to phonons, so the emission peaks at 3.24 eV. Of that relaxation, 0.19 eV is the correction for the cell's size, mostly for the ions' polarisation beyond it. The motion and its forces are only those within the cell. By the forces that set off that motion, the phonons' mean energy is 68 meV, and so the Huang–Rhys factor is 9.6. That makes the band 0.50 eV wide at half its height in the cold, and 0.54 eV at 300 K. The two states' parabolas cross 4.0 eV up, which is the classical barrier to capture without light. Any error in HSE06's gap passes into these energies.", "Where Sc has a partly filled d or f shell, its levels are less sure, since r²SCAN misplaces such a shell. That near the conduction-band bottom, and at so high a charge, (−1/−2) may not lie in the gap at all, given the error of the correction for the cell's size.", "These further numbers aren't settled. At a charge of +1 the search for a trapped hole found one that is bound by 0.05 eV, but only 22% of it lies on its leading atom. The distortion that traps the hole costs 0.33 eV, so that its light would peak at 3.84 eV.", "The remaining notes are on the crystal's structure and ground state.", "Another structure of this formula, one from the Materials Project in space group Pna2_1, lies 20 meV per atom below the crystal."]}, "run_times": {"this_property": ["Our DFT code, r²SCAN single point (8 atoms, 90 k-points): 6 s on 4 vCPUs (Intel Xeon).", "Our DFT code, HSE06 single point with band energies (8 atoms, 64 k-points, bands at 2 k-points): 16 s on 16 vCPUs (AMD EPYC).", "Our DFT code, r²SCAN single point with band energies (8 atoms, 250 k-points, bands at 4 k-points): 10 s on 4 vCPUs (Intel Xeon).", "Our DFT code, r²SCAN DFPT Γ-point phonons, permittivity and Born charges with their ground state (8 atoms, 90 k-points, further k-points of its own for the field's response): 10 s on 16 vCPUs (AMD EPYC).", "pydefect, finite-size charge corrections, 40 runs: 2 to 4 s each on 4 vCPUs (Intel Xeon), summing to 93 s.", "Its runs, timed or not, include those on the perfect crystal, and any on an element, but not those behind its hull of competing phases."]}}